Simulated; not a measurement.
{"formula": "RbHgF2", "space_group": "Pm", "property": "spin–orbit splittings at the band edges", "method": {"name": "r²SCAN with spin–orbit coupling", "program": "dft", "known_error": "In our tests on 11 semiconductors with no atom heavier than tellurium, r²SCAN's split-off energies were typically 5% under the measured ones (in Carrier and Wei, arXiv:cond-mat/0403409), while its gaps are usually too narrow, and its spin splittings have had only one test against measurement (Sakano et al., arXiv:1205.3005)."}, "notes": ["The bands, and so the gap, were made self-consistent with spin–orbit coupling, with no atom moved.", "Coordinates of k are in the reciprocal axes of the conventional cell.", "The remaining notes are on the crystal's structure and ground state.", "The gap of a halide in r²SCAN is typically 25 to 35% too narrow, by our tests."], "caution": "The crystal's structure or ground state is in some doubt; see the notes after the results.", "values": {"r²SCAN_gap_without_the_coupling_eV": 2.45, "r²SCAN_gap_with_the_coupling_eV": 2.45, "valence_top_at": "zone-boundary point k = (0.5, 0.5, 0)", "conduction_bottom_at": "zone-boundary point k = (0.5, 0, 0)", "valence_spin_splitting_meV": 0, "valence_spin_splitting_coefficient_α_eV_Å": 0.09, "conduction_spin_splitting_meV": 0, "conduction_spin_splitting_coefficient_α_eV_Å": 0.09}, "structure": {"cell": {"a": 7.428, "b": 3.652, "c": 7.079, "beta": 105.39}, "sites": [["Rb", "1a", 0, 0, 0], ["Rb", "1b", 0.3805, 0.5, 0.6711], ["Hg", "1a", 0.5975, 0, 0.1831], ["Hg", "1a", 0.8913, 0, 0.4685], ["F", "1a", 0.1752, 0, 0.4129], ["F", "1a", 0.3489, 0, -0.0436], ["F", "1b", -0.002, 0.5, 0.6893], ["F", "1b", 0.7053, 0.5, -0.01]], "relaxed_in": "r²SCAN", "starting_structure": "a calculated one from the Alexandria database"}, "ground_state": {"method": "r²SCAN", "program": "dft", "energy_above_hull_meV_per_atom": 56, "magnetic_order": "none"}, "notes_on_the_results": {"notes": ["Without the coupling, neither edge is a threefold level that lies clear of the other bands, so no split-off energy is given.", "Spins at the valence edge: the band's two branches lie within 1 meV of each other. Near the zone-boundary point k = (0.5, 0.5, 0) they part by 2αk, with a linear coefficient α of 0.09 eV Å along [0 1 0] and next to nothing across it. The spins keep mostly to one axis, roughly along [2 0 3]. Their component along it makes up 99% of their squared length, with each direction of k weighted by its splitting squared. Rashba's pattern makes up 40% of the spins' squared length, with the same weights.", "Spins at the conduction edge: the band's two branches lie within 1 meV of each other. Near the zone-boundary point k = (0.5, 0, 0) they part by 2αk, with a linear coefficient α of 0.09 eV Å along [1 0 0], 0.06 along [0 1 0], and next to nothing at right angles to both. The spins circle round the point at right angles to k, in Rashba's pattern. Their component along any one axis makes up at most 68% of their squared length, with each direction of k weighted by its splitting squared. Rashba's pattern makes up 96% of the spins' squared length, with the same weights.", "The remaining notes are on the crystal's structure and ground state.", "The crystal's relaxation moved far from the starting structure."]}, "run_times": {"this_property": ["r²SCAN+SOC single point with band energies (8 atoms, 48 k-points, with a search for the band edges over many further k-points): 41 s on 16 vCPUs (Intel Xeon)."]}}